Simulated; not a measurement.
{"formula": "BaCaMgTe3", "space_group": "Cmcm", "property": "relaxed structure and formation energy", "method": {"name": "r²SCAN+rVV10", "program": "dft", "known_error": "On compounds with a large volume per atom in our tests, it missed measured formation enthalpies by 0.06 eV per atom and volumes by 1.7% on average. Its competing phases and elements may have used any of our builds. Put on one zero, their energies agreed within 0.13 meV per atom in nine of ten, but about one magnetic run in fifty ended in another state."}, "notes": ["A learned potential took the relaxation's first steps, and DFT finished it. No distortion of lower symmetry was looked for, except any that an order of spins or orbitals brings, so the crystal may be unstable against one.", "The values with spin–orbit coupling rest on a further run, with no atom moved. All the others leave it out.", "The hull is built from a list of measured and predicted phases of these elements, in the same method. Most of those were relaxed by a learned potential and then loosely by DFT, which in a few left the potential's cell as it was.", "A label such as Te1 counts that element's sites, in the structure's order.", "The formation energy is relative to bcc Ba, fcc Ca, hcp Mg and trigonal Te.", "Our list of phases has no other structure of this formula, so none was compared.", "The gap in r²SCAN+rVV10 is typically 20 to 30% too narrow, by our tests.", "With spin–orbit coupling a gap in r²SCAN+rVV10 is usually too narrow, so it needn't be nearer the real one than the gap without."], "caution": "Some of these results are doubtful; see the notes after them.", "structure": {"cell": {"a": 4.603, "b": 15.197, "c": 11.706}, "sites": [["Ba", "4c", 0, 0.247, 0.25], ["Ca", "4a", 0, 0, 0], ["Mg", "4c", 0, 0.5295, 0.25], ["Te", "4c", 0, 0.9222, 0.25], ["Te", "8f", 0, 0.3612, 0.563]], "relaxed_in": "r²SCAN+rVV10", "before_relaxation": {"source": "a calculated one from the Open Quantum Materials Database", "space_group": "Cmcm", "cell": {"a": 4.636, "b": 15.4, "c": 11.847}, "sites": [["Ba", "4c", 0, 0.2453, 0.25], ["Ca", "4a", 0, 0, 0], ["Mg", "4c", 0, 0.5286, 0.25], ["Te", "4c", 0, 0.9213, 0.25], ["Te", "8f", 0, 0.3624, 0.5641]]}}, "values": {"formation_energy_eV_per_atom": -1.669, "energy_above_hull_meV_per_atom": 24, "cohesive_energy_eV_per_atom": 3.96, "band_gap_eV": 1.84, "gap_is_direct": false, "least_direct_gap_eV": 1.95, "density_g_per_cm3": 4.74, "volume_Å3_per_atom": 34.12, "magnetic_order": "none", "formation_energy_with_spin_orbit_eV_per_atom": -1.66, "band_gap_with_spin_orbit_eV": 1.61, "least_direct_gap_with_spin_orbit_eV": 1.84, "dimensions_of_bonding": 3, "is_polar": false, "nearest_neighbours_Å": {"Mg–Te": 2.75, "Ca–Te": 3.16, "Ba–Te": 3.52}, "neighbours": {"Ba": "8 Te (2 at 3.52, 4 at 3.58 and 2 at 4.05 Å) and 2 Mg at 4.03 Å", "Ca": "6 Te (2 at 3.16 and 4 at 3.21 Å) [CaTe₆ octahedron]", "Mg": "4 Te (2 at 2.75 and 2 at 2.82 Å) [MgTe₄ tetrahedron]", "Te1": "2 Mg at 2.82 Å (109° apart), 2 Ca at 3.16 Å and 2 Ba at 3.52 Å", "Te2": "1 Mg at 2.75 Å, 2 Ca at 3.21 Å and 3 Ba (2 at 3.58 and 1 at 4.05 Å)"}, "shortest_distances_of_other_pairs_Å": {"Ca–Mg": 3.75}, "lowest_mixture_of_other_formulas": [{"formula": "Ba2MgTe3", "space_group": "Pnma", "share_of_atoms": 0.5, "formation_energy_eV_per_atom": -1.759, "structure_is_from": "Alexandria"}, {"formula": "CaTe", "space_group": "Fm-3m", "share_of_atoms": 0.333, "formation_energy_eV_per_atom": -1.927, "structure_is_from": "the Materials Project"}, {"formula": "MgTe", "space_group": "P6_3mc", "share_of_atoms": 0.167, "formation_energy_eV_per_atom": -1.029, "structure_is_from": "the Materials Project"}], "energy_above_that_mixture_meV_per_atom": 24}, "notes_on_the_results": {"notes": ["In a separate calculation of its elastic constants at 0 K, a strain lowered the structure's energy, so it came out mechanically unstable. These values are for it undistorted.", "Through its 8 Te, Ba shares faces with 2 Ba, edges with 4 Ba, 6 Ca and 3 Mg, and corners with 4 Ca and 4 Mg. Through its 6 Te, Ca shares edges with 6 Ba, 2 Ca and 4 Mg, and corners with 4 Ba and 2 Ca (Ca–Te–Ca 136°). Through its 4 Te, Mg shares edges with 3 Ba and 4 Ca, and corners with 4 Ba and 2 Mg (Mg–Te–Mg 109°).", "No moments survive from a start with parallel spins.", "The band gap is indirect, from Γ to the zone-boundary point k = (0, 1, 0). The least direct gap lies at the zone-boundary point k = (0, 1, 0). Here k is in the reciprocal axes of the conventional cell."]}, "run_times": {"relaxation_and_ground_state": ["The learned potential PET-MAD, first guess at the structure, which DFT may not use (12 atoms): 14 s on 4 vCPUs (AMD EPYC).", "r²SCAN+rVV10 single point, 3 runs (12 atoms): from 9 s (20 k-points) to 21 s (96 k-points) on 4 vCPUs (AMD EPYC), summing to 49 s.", "r²SCAN+rVV10 relaxation (12 atoms, 24 k-points, 5 steps): 19 s on 4 vCPUs (AMD EPYC).", "r²SCAN+rVV10 single point with band energies (12 atoms, 24 k-points, bands at 49 k-points): 11 s on 16 vCPUs (AMD EPYC).", "r²SCAN+rVV10 single point with band energies (12 atoms, 24 k-points, bands at 8 k-points): 14 s on 4 vCPUs (AMD EPYC).", "r²SCAN+rVV10+SOC single point with band energies, 2 runs (12 atoms, 20 k-points): 13 s (bands at 9 k-points) and 22 s (with a search for the band edges over many further k-points) on 16 vCPUs (AMD EPYC).", "Together these used 19 vCPU-minutes."]}}